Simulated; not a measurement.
{"formula": "Y3Mg3CuAuZn", "space_group": "P-6", "property": "Bader charges", "method": {"name": "r²SCAN, with Bader's analysis of the density", "program": "our DFT code", "known_error": "In our tests on over 100 crystals, our DFT code's and VASP's mean charges of an element differed by 0.01 e in the median, and by about 0.3 e at most, in perchlorates, where our DFT code's match a calculation with all the electrons."}, "notes": ["A Bader charge is not an oxidation state: in a salt it's usually smaller, and in an alloy it also counts how the atoms share the space.", "Our own script averages the atoms' charges, and gives any maximum of the density on a bond between two like atoms of a non-metal or metalloid to those atoms.", "Electrons between the atoms, as in an electride, count as an atom's unless the density has a maximum there.", "The values leave out spin–orbit coupling."], "structure": {"cell": {"a": 7.555, "c": 4.048}, "sites": [["Y", "3j", 0.0039, 0.4121, 0], ["Mg", "3k", 0.2406, 0.2388, 0.5], ["Cu", "1a", 0, 0, 0], ["Au", "1d", "1/3", "2/3", 0.5], ["Zn", "1f", "2/3", "1/3", 0.5]], "relaxed_in": "r²SCAN", "starting_structure": "a calculated one from the Open Quantum Materials Database"}, "values": {"mean_charges_e": {"Y": 1.56, "Mg": 1.26, "Cu": -3.13, "Au": -2.89, "Zn": -2.44}, "mean_basin_volumes_Å3": {"Y": 18.0, "Mg": 9.0, "Cu": 40.9, "Au": 40.8, "Zn": 37.2}}, "ground_state": {"method": "r²SCAN", "program": "our DFT code", "energy_above_hull_meV_per_atom": 2, "magnetic_order": "none"}, "run_times": {"this_property": ["Our DFT code, r²SCAN single point with Bader charges (9 atoms, 588 k-points): 50 s on 4 vCPUs (AMD EPYC)."]}}